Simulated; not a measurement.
{"formula": "KC6O3NH2Cl2", "space_group": "P-1", "property": "surface energy and band edges", "of": {"face": "(0 0 1)", "termination": "Cl, with H at 0.89 Å beneath it as cut"}, "method": {"name": "r²SCAN+rVV10 on a slab, with HSE06 for the band edges that are marked so", "program": "dft", "known_error": "In our tests on ten faces, ionisation energies were on average 0.4 eV off in HSE06 and 0.8 in r²SCAN, and up to 1.1 and 1.7 too low (MgO), and seven faces' affinities 0.3 and 0.4 eV off on average, and up to 0.9 and 1.2; the surface energy is untested."}, "notes": ["Layers, chains or molecules can stay where the learned potential left them, with forces under the limit, so the outer atoms' moves are unsure.", "The cut breaks no bond between nearest neighbours.", "The slab is bare and stoichiometric. A learned potential (PET-OMat) chose its cut and starting positions, from which r²SCAN+rVV10 relaxed it, with its middle held. A reconstruction may have been missed.", "The remaining notes are on the crystal's structure and ground state.", "The gap in r²SCAN+rVV10 is typically 20 to 30% too narrow, by our tests."], "structure": {"cell": {"a": 4.321, "b": 6.66, "c": 14.718, "alpha": 88.63, "beta": 81.11, "gamma": 77.17}, "sites": [["K", "2i", 0.1753, 0.2, 0.4474], ["C", "2i", 0.1415, 0.9765, 0.7765], ["C", "2i", 0.1683, 0.0343, 0.8629], ["C", "2i", 0.2543, 0.0741, 0.693], ["C", "2i", 0.3163, 0.1984, 0.8734], ["C", "2i", 0.4188, 0.2339, 0.7097], ["C", "2i", 0.4423, 0.2959, 0.7987], ["O", "2i", 0.2116, 0.0173, 0.6156], ["O", "2i", 0.2809, 0.5346, 0.3474], ["O", "2i", 0.4221, 0.7211, 0.4452], ["N", "2i", 0.4245, 0.6689, 0.364], ["H", "2i", 0.0773, 0.9535, 0.9222], ["H", "2i", 0.4357, 0.5819, 0.1937], ["Cl", "2i", -0.0301, 0.7699, 0.7631], ["Cl", "2i", 0.3469, 0.272, 0.9832]], "relaxed_in": "r²SCAN+rVV10", "starting_structure": "a measured one from the Crystallography Open Database", "slab": {"atoms": 60, "thickness_A": 29.1, "surface_cell": {"a": 4.32, "b": 6.66, "gamma": 77.2}}}, "values": {"surface_energy_J_per_m2": 0.1, "cleavage_energy_meV_per_A2": 12.8, "ionisation_energy_eV": 5.58, "electron_affinity_eV": 4.08, "ionisation_energy_hse06_eV": 5.94, "electron_affinity_hse06_eV": 3.74, "gap_at_face_eV": 1.5, "tensile_surface_stress_averaged_over_directions_N_per_m": 0.0, "outer_atoms_move_out_from_slab_middle_A": {"Cl": 0.0}}, "ground_state": {"method": "r²SCAN+rVV10", "program": "dft", "energy_above_hull_meV_per_atom": 484, "magnetic_order": "none"}, "notes_on_the_results": {"notes": ["The remaining notes are on the crystal's structure and ground state.", "Its volume ends 7% smaller than in the measured structure from which it began. The calculation leaves out thermal and zero-point expansion."]}, "run_times": {"this_property": ["The learned potential PET-OMat, first guess at the structure, which DFT may not use (30 atoms): 12 s on 4 vCPUs (Intel Xeon).", "The learned potential PET-OMat, screening and relaxations of candidate slabs, 4 runs: from 3.4 min (at most 128 atoms, 1 face) to 18 min (at most 128 atoms, 14 faces) on 16 vCPUs (AMD EPYC), summing to 36 min.", "r²SCAN+rVV10 relaxation in a fixed cell, 6 runs (cell with vacuum): from 31 s (60 atoms, 12 k-points, 10 steps) to 99 s (60 atoms, 8 k-points, 17 steps) on 16 vCPUs (AMD EPYC), summing to 6.5 min.", "r²SCAN+rVV10 single point, 11 runs: from 8 s (30 atoms, 40 k-points) to 45 s (120 atoms, 10 k-points, cell with vacuum) on 16 vCPUs (AMD EPYC), summing to 3.7 min.", "r²SCAN+rVV10 single point (30 atoms, 6 k-points, cell with vacuum): 19 s on 4 vCPUs (Intel Xeon).", "r²SCAN+rVV10 single point with band energies, 5 runs: from 6 s (30 atoms, 30 k-points, bands at 1 k-point) to 97 s (120 atoms, 10 k-points, bands at 26 k-points, cell with vacuum) on 16 vCPUs, summing to 3.4 min.", "HSE06 single point with band energies (30 atoms, 30 k-points, bands at 2 k-points): 28 s on 32 vCPUs (AMD EPYC).", "HSE06 single point, 3 runs (cell with vacuum): from 24 s (30 atoms, 6 k-points) to 82 s (90 atoms, 3 k-points) on 16 vCPUs (AMD EPYC), summing to 2.6 min.", "Together these used 14 vCPU-hours.", "These runs were for 3 cuts of its faces together."]}}